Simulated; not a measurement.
{"formula": "SrAu6InSb2", "space_group": "Cmcm", "property": "Mössbauer parameters", "of": {"nucleus": "197Au"}, "method": {"name": "r²SCAN", "program": "dft", "known_error": "Those of linear gold(I) were 11 to 38% too small, and those of square-planar gold(III) up to 1.9 mm/s off, most of all where the measured one is near zero."}, "notes": ["Spin–orbit coupling is left out, which can move the gradients at and beside Au, In and Sb. In our tests it moved some heavy elements' by next to nothing, and Bi's in Bi₂Se₃ by over half.", "Where the asymmetry is near 1, the signs and Vzz's axis say little.", "The line was fitted to shifts from −1.47 to +2.45 mm/s, so one outside that range may be further off."], "structure": {"cell": {"a": 12.035, "b": 16.353, "c": 4.798}, "sites": [["Sr", "4c", 0, 0.2186, 0.25], ["Au", "8g", 0.1161, 0.4113, 0.25], ["Au", "8g", 0.1767, 0.7342, 0.25], ["Au", "8g", 0.2528, 0.0758, 0.25], ["In", "4c", 0, 0.6008, 0.25], ["Sb", "8g", 0.1496, 0.8955, 0.25]], "relaxed_in": "r²SCAN", "starting_structure": "a calculated one from the Alexandria database"}, "values": {"sites": {"Au1": {"isomer_shift_mm_per_s": null, "quadrupole_splitting_mm_per_s": 2.88, "Vzz_1e21_V_per_m2": 25.9, "asymmetry": 0.54, "Vzz_axis": "along b"}, "Au2": {"isomer_shift_mm_per_s": null, "quadrupole_splitting_mm_per_s": -2.34, "Vzz_1e21_V_per_m2": -22.1, "asymmetry": 0.04, "Vzz_axis": "along its bonds to Au and Sb"}, "Au3": {"isomer_shift_mm_per_s": null, "quadrupole_splitting_mm_per_s": 1.81, "Vzz_1e21_V_per_m2": 15.4, "asymmetry": 0.83, "Vzz_axis": "at 14° to its shortest bond (to Au)"}}}, "ground_state": {"method": "r²SCAN", "program": "dft", "energy_above_hull_meV_per_atom": 52, "magnetic_order": "none"}, "notes_on_the_results": {"notes": ["The parameters are for atoms at rest. Velocities are for the γ ray of 77.3 keV. The splitting has the sign of eQVzz, for the ground level's tabulated quadrupole moment Q of +547 mb (Stone, IAEA, INDC(NDS)-0833, 2021). A site's number counts its element's sites in the structure's order.", "At Au1 the isomer shift comes out as +1.60 mm/s.", "At Au2 the isomer shift comes out as +3.59 mm/s.", "At Au3 the isomer shift comes out as +1.31 mm/s.", "By Löwdin's projections in the DFT code, Au1's d orbitals hold 9.70 electrons, and dxy + dx²−y² − (dxz + dyz)/2 − dz² is −0.08, with z along the axis of Vzz; Au2's d orbitals hold 9.72 electrons, and dxy + dx²−y² − (dxz + dyz)/2 − dz² is +0.09, with z along the axis of Vzz; Au3's d orbitals hold 9.69 electrons, and dxy + dx²−y² − (dxz + dyz)/2 − dz² is −0.03, with z along the axis of Vzz. These counts move charge from anions to cations, so they compare only between sites with like neighbours, and to about 0.03 electron. A positive imbalance makes Vzz more positive, but uneven p orbitals, which aren't counted, often outweigh it.", "The isomer shift is against a source in Pt, from the density at the nucleus by a straight line that is fitted to the measured shifts of 12 sites. It misses those by nearly a fifth of their range, so the shift isn't given as a value."]}, "run_times": {"this_property": ["r²SCAN single point with electric field gradients (20 atoms, 432 k-points): 1.8 min on 16 vCPUs (Intel Xeon).", "r²SCAN single point with electric field gradients on a coarser k-mesh as a check (20 atoms, 180 k-points): 2.8 min on 4 vCPUs (Intel Xeon).", "r²SCAN single point (20 atoms, 180 k-points): 62 s on 16 vCPUs (Intel Xeon).", "Together these used 57 vCPU-minutes."]}}